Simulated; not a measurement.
{"formula": "YZr2Rh", "space_group": "P4mm", "property": "electric field gradients and quadrupole couplings", "method": {"name": "r²SCAN", "program": "dft", "known_error": "In our tests on 74 crystals, none a known magnet or with a U, 83 quadrupole couplings lay typically 10% from the measured ones, but small ones can be far off, and in four salts with nearly degenerate d orbitals Fe's Mössbauer splittings were mostly 1.6 to 3 times too large."}, "notes": ["The gradients are for atoms at rest. Vzz is the tensor's principal value of largest size. A coupling is the size of eQVzz/h, for the isotope's tabulated quadrupole moment Q (Stone, IAEA, INDC(NDS)-0833, 2021). A site's number counts its element's sites in the structure's order.", "The gradients are those of the magnetic state, whose order, uneven filling of the orbitals or slight distortion can give a site a gradient or an asymmetry that the structure's symmetry forbids. Where it makes a site's atoms differ, the largest is given. An NQR line leaves out the hyperfine field of that order, which would split it."], "caution": "Some of these results are doubtful; see the notes after them.", "values": {"sites": {"Y": {"Vzz_1e21_V_per_m2": -1.97, "asymmetry": 0.0}, "Zr1": {"Vzz_1e21_V_per_m2": 2.39, "asymmetry": 0.0, "Vzz_axis": "along c", "isotope": "91Zr", "quadrupole_coupling_size_MHz": 10.2, "highest_NQR_line_MHz": 3.05}, "Zr2": {"Vzz_1e21_V_per_m2": 5.44, "asymmetry": 0.0, "Vzz_axis": "along c", "isotope": "91Zr", "quadrupole_coupling_size_MHz": 23.1, "highest_NQR_line_MHz": 6.94}, "Rh": {"Vzz_1e21_V_per_m2": -1.63, "asymmetry": 0.0}}}, "structure": {"cell": {"a": 3.365, "c": 7.848}, "sites": [["Y", "1a", 0, 0, 0], ["Zr", "1a", 0, 0, 0.4218], ["Zr", "1b", 0.5, 0.5, 0.6833], ["Rh", "1b", 0.5, 0.5, 0.2333]], "relaxed_in": "r²SCAN", "starting_structure": "a calculated one from the Alexandria database"}, "ground_state": {"method": "r²SCAN", "program": "dft", "energy_above_hull_meV_per_atom": 122, "magnetic_order": "ferromagnetic", "kind_of_order_is_decided_in_this_method": false}, "notes_on_the_results": {"notes": ["At Y and Rh, a coarser mesh of k-points may change the gradient by up to a quarter, or by 0.04 × 10²¹ V/m² where it is small.", "The remaining notes are on the crystal's structure and ground state.", "The magnetic order is undecided, since the lowest states are too close to rank with confidence. DFT often gives a metal weak moments that the real one lacks, so this one's may not be real."]}, "run_times": {"this_property": ["r²SCAN single point with electric field gradients, 2 runs (4 atoms, spin-polarised): 64 s (4,536 k-points) and 2.3 min (11,520 k-points) on 16 vCPUs (Intel Xeon)."]}}